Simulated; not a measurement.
{"material": "amorphous Ca₂Sm₂O₅ on GaN", "family": "amorphous insulators on GaN and silicon carbide", "design": {"channel": "GaN", "host": "Ca", "guest": "Sm", "share": 0.5, "nitrogen": 0}, "what": "one cell of amorphous Ca₂Sm₂O₅", "formula": "Ca22Sm22O55", "method": "Quenched from the melt with the learned potential PET-MAD, which also gave the vibrations, and relaxed with its cell in r²SCAN (our DFT code). The gap with vibrations is from one snapshot, so its difference from the gap at rest is noisy. A gap is at Γ. It passes over one filled level for every 20 anions, and up to as many empty ones that are spread over fewer than ten atoms. The optical permittivity is from r²SCAN in VASP.", "check_against_measurements": {"summary": "Barriers for holes were compared with 18 photoemission values from three groups, mostly of simple oxides on GaN. A change of insulator within one group's values was 0.63 eV off, against 1.03 eV for predicting no change, but among the metal oxides alone it was hardly better than predicting no change. Barriers for electrons failed the same check (1.6 eV off, no better than no change), and oxynitrides, the interface's own dipole and the other properties are unchecked.", "properties": {"barrier for holes": {"bar": "missed, with an error in a change of 0.63 eV, where 0.5 was allowed and predicting no change gives 1.03", "least_change_taken_as_resolved": "0.65 eV"}}, "failed": {"barrier for electrons": "an error in a change of 1.63 eV, against a bar of 0.50 and 1.60 for predicting no change"}}, "known_limit": "Against 12 measured cases on GaN and SiC, ten of this method's conduction edges were within about 0.8 eV, as often high as low. MgO's was about 3 eV too low, and that of an oxide of Al and Ti 1.5 eV too high. So a change in the barrier for electrons between insulators was no better than predicting none. Where our DFT code holds a lanthanide's 4f shell in the core, it uses pslibrary's PAW files with an added f projector. That projector was set by agreement with VASP, so a repeat in VASP isn't wholly independent.", "caveats": ["The learned potential treated Sm as Y. DFT has Sm with its 4f shell in the core, so the edges leave out any 4f levels.", "By our own rule, a cell is partly crystallised if its cations' strongest Bragg peak is over half a perfect crystal's. Glassy ones have 0.15 to 0.4 of it, and some lie between.", "The hybrid's gaps of these glasses can miss those of real films by about 2 eV either way. Silica's is 9.9 eV against a measured 8.9 (Afanas'ev and Stesmans, 2000), and MgO's barriers on GaN are 2.3 eV for holes and 0.1 for electrons, against a measured 1.2 and 2.8 (Supardan and colleagues, 2019)."], "quench_ps": 13.8, "partly_crystallised": false, "density_g_cm3": 4.821, "optical_permittivity_zz": 3.438, "gap_ev": {"r2scan": 3.222, "hse06": 4.138, "dielectric_dependent_pbe0": 5.215, "dielectric_dependent_pbe0_with_vibrations": 5.107}, "cations": {"Ca": {"anions_around": 5.318, "median_bond_angstrom": 2.367}, "Sm": {"anions_around": 5.636, "median_bond_angstrom": 2.318}}, "largest_force_left_ev_angstrom": 0.02, "structure_from_learned_potential": {"lattice_angstrom": [[11.853, 0.0, 0.0], [0.0, 11.853, 0.0], [0.0, 0.0, 11.853]], "sites_fractional": [["O", 0.5847, 0.5769, 0.5468], ["Sm", 0.4274, 0.0587, 0.1555], ["O", 0.0584, 0.0109, 0.634], ["O", 0.3406, 0.765, 0.4896], ["Ca", 0.95, 0.0428, 0.0501], ["Sm", 0.6481, 0.2078, 0.7353], ["O", 0.0629, 0.9226, 0.3502], ["Ca", 0.9407, 0.193, 0.7514], ["O", 0.5561, 0.0127, 0.2867], ["O", 0.724, 0.5457, 0.7469], ["Ca", 0.2853, 0.3751, 0.714], ["O", 0.1141, 0.7914, 0.5346], ["Sm", 0.1075, 0.5572, 0.2201], ["O", 0.6251, 0.7863, 0.7626], ["O", 0.1691, 0.5714, 0.9761], ["Ca", 0.0369, 0.6697, 0.6637], ["Ca", 0.4541, 0.9163, 0.4241], ["Ca", 0.7213, 0.9313, 0.3479], ["O", 0.1659, 0.5346, 0.7218], ["Ca", 0.6417, 0.9509, 0.6523], ["O", 0.5687, 0.1097, 0.5332], ["O", 0.3162, 0.0333, 0.0049], ["Sm", 0.9544, 0.8139, 0.2379], ["Ca", 0.2782, 0.4218, 0.0307], ["O", 0.8911, 0.3736, 0.816], ["O", 0.5284, 0.1964, 0.0976], ["O", 0.0196, 0.0857, 0.8823], ["O", 0.1079, 0.327, 0.0026], ["O", 0.9559, 0.6121, 0.8435], ["Sm", 0.076, 0.271, 0.1744], ["Sm", 0.8403, 0.4363, 0.6512], ["O", 0.1334, 0.7418, 0.1886], ["Ca", 0.4906, 0.2647, 0.9209], ["O", 0.2224, 0.3838, 0.5244], ["O", 0.1038, 0.0844, 0.1533], ["O", 0.2228, 0.4083, 0.2069], ["Sm", 0.8211, 0.3815, 0.2603], ["O", 0.3136, 0.3082, 0.895], ["O", 0.6874, 0.2673, 0.9036], ["Sm", 0.4134, 0.116, 0.645], ["Ca", 0.5027, 0.7383, 0.609], ["Ca", 0.2812, 0.5829, 0.5445], ["Ca", 0.783, 0.188, 0.5133], ["O", 0.8536, 0.9545, 0.1913], ["O", 0.5283, 0.0832, 0.7928], ["O", 0.9453, 0.2982, 0.5615], ["Sm", 0.7856, 0.7086, 0.8008], ["O", 0.9974, 0.4228, 0.2861], ["Ca", 0.7423, 0.6683, 0.4686], ["Sm", 0.0611, 0.4334, 0.8529], ["O", 0.1151, 0.226, 0.3668], ["O", 0.75, 0.4212, 0.0991], ["O", 0.8501, 0.0314, 0.4442], ["Sm", 0.0482, 0.4266, 0.4659], ["O", 0.7234, 0.6488, 0.9674], ["O", 0.3601, 0.1677, 0.2849], ["O", 0.4599, 0.3463, 0.4058], ["Sm", 0.0225, 0.686, 0.9949], ["Ca", 0.4051, 0.9441, 0.8542], ["O", 0.4663, 0.299, 0.7007], ["O", 0.8949, 0.2199, 0.1674], ["O", 0.6878, 0.3474, 0.6071], ["Ca", 0.2087, 0.059, 0.3312], ["O", 0.2813, 0.0641, 0.5129], ["O", 0.9337, 0.5513, 0.5486], ["Sm", 0.9575, 0.8984, 0.5173], ["O", 0.2679, 0.0563, 0.7588], ["Ca", 0.6158, 0.4342, 0.4342], ["Sm", 0.5406, 0.1845, 0.3645], ["O", 0.7823, 0.1025, 0.6883], ["Sm", 0.2019, 0.7824, 0.3658], ["O", 0.7362, 0.5352, 0.3263], ["O", 0.3113, 0.9131, 0.2648], ["Sm", 0.5498, 0.472, 0.6959], ["Sm", 0.0307, 0.923, 0.7989], ["O", 0.1615, 0.5873, 0.3884], ["Ca", 0.7095, 0.2232, 0.086], ["O", 0.7059, 0.2688, 0.3484], ["Sm", 0.2694, 0.6609, 0.8323], ["O", 0.4289, 0.9213, 0.6458], ["O", 0.8589, 0.7893, 0.3866], ["O", 0.9056, 0.8193, 0.6981], ["O", 0.0221, 0.8664, 0.9887], ["O", 0.5482, 0.4698, 0.8886], ["Ca", 0.5432, 0.6687, 0.8961], ["Ca", 0.1269, 0.1813, 0.5702], ["Sm", 0.2909, 0.324, 0.3579], ["Ca", 0.951, 0.0845, 0.3008], ["O", 0.1217, 0.2771, 0.7524], ["Ca", 0.2021, 0.9077, 0.0972], ["Sm", 0.1966, 0.1641, 0.8959], ["O", 0.3859, 0.7623, 0.9251], ["O", 0.9352, 0.6393, 0.1475], ["O", 0.1696, 0.8016, 0.7704], ["Sm", 0.2402, 0.9096, 0.6197], ["Ca", 0.7492, 0.6078, 0.1495], ["O", 0.3989, 0.5907, 0.7118], ["Sm", 0.7331, 0.4497, 0.9176], ["O", 0.6241, 0.8363, 0.488]]}, "structure_after_r2scan": {"lattice_angstrom": [[12.326, -0.008, -0.107], [-0.008, 11.882, 0.212], [-0.107, 0.212, 11.929]], "sites_fractional": [["O", 0.5772, 0.5772, 0.5371], ["Sm", 0.4155, 0.0498, 0.1512], ["O", 0.0554, 0.0191, 0.6323], ["O", 0.3374, 0.7688, 0.4971], ["Ca", 0.9458, 0.0551, 0.0445], ["Sm", 0.6585, 0.205, 0.7568], ["O", 0.0541, 0.9252, 0.3507], ["Ca", 0.9481, 0.1837, 0.7263], ["O", 0.5465, 0.9977, 0.2784], ["O", 0.7274, 0.5437, 0.7414], ["Ca", 0.2929, 0.3762, 0.7221], ["O", 0.1137, 0.7897, 0.5395], ["Sm", 0.1116, 0.5603, 0.2216], ["O", 0.6262, 0.7782, 0.7505], ["O", 0.1704, 0.5781, 0.9859], ["Ca", 0.0416, 0.6669, 0.6685], ["Ca", 0.4527, 0.924, 0.4272], ["Ca", 0.7136, 0.9367, 0.3463], ["O", 0.1734, 0.5361, 0.7252], ["Ca", 0.6332, 0.9496, 0.649], ["O", 0.5662, 0.0962, 0.5112], ["O", 0.3058, 0.0232, 0.9955], ["Sm", 0.9442, 0.8194, 0.2346], ["Ca", 0.2654, 0.4208, 0.0311], ["O", 0.8867, 0.3551, 0.8038], ["O", 0.5306, 0.2001, 0.1197], ["O", 0.0231, 0.0909, 0.8783], ["O", 0.1109, 0.325, 0.9978], ["O", 0.9529, 0.5996, 0.8441], ["Sm", 0.0753, 0.2729, 0.1778], ["Sm", 0.8364, 0.4333, 0.6395], ["O", 0.1232, 0.7506, 0.1886], ["Ca", 0.4979, 0.2914, 0.9396], ["O", 0.238, 0.3741, 0.5362], ["O", 0.0953, 0.084, 0.1541], ["O", 0.2223, 0.4094, 0.2047], ["Sm", 0.8285, 0.3913, 0.2741], ["O", 0.3208, 0.3116, 0.9037], ["O", 0.6868, 0.2641, 0.9289], ["Sm", 0.4266, 0.1236, 0.6335], ["Ca", 0.4978, 0.7362, 0.608], ["Ca", 0.2784, 0.5838, 0.5532], ["Ca", 0.7652, 0.1819, 0.5116], ["O", 0.8478, 0.97, 0.1876], ["O", 0.541, 0.0676, 0.7811], ["O", 0.9286, 0.2919, 0.5483], ["Sm", 0.7877, 0.7092, 0.7943], ["O", 0.0062, 0.4238, 0.2943], ["Ca", 0.7166, 0.679, 0.4591], ["Sm", 0.0561, 0.427, 0.843], ["O", 0.1215, 0.2252, 0.3757], ["O", 0.7536, 0.428, 0.1084], ["O", 0.8395, 0.0333, 0.4405], ["Sm", 0.0592, 0.4106, 0.4773], ["O", 0.7288, 0.6516, 0.9658], ["O", 0.3493, 0.1672, 0.2749], ["O", 0.464, 0.3394, 0.4021], ["Sm", 0.0177, 0.6852, 0.9957], ["Ca", 0.4065, 0.9464, 0.8486], ["O", 0.4739, 0.2962, 0.7167], ["O", 0.8963, 0.2292, 0.1735], ["O", 0.6801, 0.3414, 0.6028], ["Ca", 0.2036, 0.0612, 0.331], ["O", 0.2871, 0.058, 0.5045], ["O", 0.9597, 0.5419, 0.5597], ["Sm", 0.953, 0.8997, 0.518], ["O", 0.2741, 0.0725, 0.7441], ["Ca", 0.6111, 0.432, 0.4317], ["Sm", 0.5386, 0.1857, 0.3348], ["O", 0.7812, 0.0974, 0.6894], ["Sm", 0.1976, 0.7851, 0.3682], ["O", 0.7298, 0.541, 0.3298], ["O", 0.2998, 0.9191, 0.2592], ["Sm", 0.5529, 0.471, 0.6954], ["Sm", 0.0327, 0.9233, 0.8005], ["O", 0.1767, 0.5854, 0.3897], ["Ca", 0.7105, 0.2272, 0.1114], ["O", 0.7038, 0.2689, 0.3387], ["Sm", 0.2762, 0.6597, 0.8416], ["O", 0.4314, 0.9189, 0.6485], ["O", 0.8448, 0.7932, 0.3847], ["O", 0.9145, 0.8169, 0.6982], ["O", 0.0087, 0.8715, 0.9943], ["O", 0.5626, 0.4714, 0.8927], ["Ca", 0.5535, 0.6686, 0.8935], ["Ca", 0.1557, 0.1701, 0.5817], ["Sm", 0.2936, 0.3257, 0.3604], ["Ca", 0.9435, 0.0875, 0.3038], ["O", 0.1239, 0.28, 0.7426], ["Ca", 0.1833, 0.9171, 0.1004], ["Sm", 0.2003, 0.1635, 0.8942], ["O", 0.4048, 0.7637, 0.9144], ["O", 0.93, 0.6367, 0.1505], ["O", 0.174, 0.8039, 0.7821], ["Sm", 0.2474, 0.9053, 0.6197], ["Ca", 0.7495, 0.6116, 0.1485], ["O", 0.3996, 0.5855, 0.7116], ["Sm", 0.7472, 0.4478, 0.9206], ["O", 0.6144, 0.8367, 0.4846]]}, "run_times": ["r²SCAN and HSE06 on the channel's crystal in our DFT code (4 atoms): 11 s on 16 vCPUs (Intel Xeon).", "melt, quench and vibrations of the glass with PET-MAD, 6 runs (99 atoms): 1,179 to 1,565 s each on 4 vCPUs (AMD EPYC).", "r²SCAN relaxation of the glass in our DFT code, 6 runs (99 atoms): 153 to 1,030 s each on 16 vCPUs (AMD EPYC, Intel Xeon).", "levels of the glass in our DFT code, once with HSE06 and twice with dielectric-dependent PBE0, 6 runs (99 atoms): 249 to 1,017 s each on 16 vCPUs (AMD EPYC, Intel Xeon).", "melt and quench of the insulator on the channel with PET-MAD, 10 runs (285 atoms): 879 to 1,472 s each on 16 vCPUs (AMD EPYC, Intel Xeon).", "r²SCAN relaxation of the stack in our DFT code, 10 runs (375 atoms): 593 to 1,006 s each on 16 vCPUs (AMD EPYC, Intel Xeon)."]}